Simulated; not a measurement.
{"formula": "Mg2VN3", "space_group": "Cmc2_1", "property": "point defect", "of": {"defect": "V on Mg's site"}, "method": {"name": "DD-RSH-CAM supercell at one k-point, with the atoms held where r²SCAN left them after a search in PBEsol, and corrected for its size", "program": "VASP 6.6.1, with our DFT code for the band gap and the permittivities, and pydefect 0.10.1 for the correction"}, "notes": ["Charges from +3 to −1 were calculated, in a supercell of 72 atoms whose images lie 9.8 Å apart. There, at one mean-value k-point, away from Γ, VASP relaxed 25 defect structures with PBEsol, and then, with r²SCAN, the best at each charge that the defect held. A relaxation stops, often at its first step in the second functional, once it is predicted to gain under 4 meV more in the first or 8 meV in the second, and that gain is counted. One that runs out of steps may have up to 50 meV left. The size correction (after Kumagai and Oba) uses a static permittivity of 10.4 to 14.4 by axis.", "VASP then ran DD-RSH-CAM on five of the defect's structures and on the perfect cell, with the atoms held. Those are the states that were stable in r²SCAN or might become so, with any other spin that lay lowest in PBEsol but that neither of the two could hold, and the hybrid hasn't tested any other charge. The valence-band top is the perfect cell's highest level, moved by r²SCAN's step from its k-point to the true top, and the gap of 3.7 eV is DD-RSH-CAM's by our DFT code. DD-RSH-CAM's share of exact exchange falls from 100% at short range to 18% at long range, which is the inverse of the crystal's electronic permittivity, and is half way between at 0.4 Å. Where a band edge is made of d levels whose shell isn't full, DD-RSH-CAM's gap can be far too wide: by 1 to 3 eV in the monoxides from MnO to NiO (Liu et al., 2020, J. Phys.: Condens. Matter 32, 015502). In our tests it is 0.7 eV too wide in TiO₂, whose shell is empty, and in LiCoO₂, whose cobalt has no moment, it is 6.5 eV where HSE06 gives 4.2.", "Where V has a partly filled d or f shell, its levels are less sure, since its structures and spins come from semilocal functionals, and a hybrid too can misplace such a shell.", "Only the nearest neighbours are listed, so longer bonds may be left out.", "The remaining notes are on the crystal's structure and ground state.", "The gap in r²SCAN is typically 20 to 30% too narrow, by our tests."], "caution": "Some of these results are doubtful; see the notes after them.", "values": {"host_band_gap_eV": 3.75, "stable_charges": [3, 2, 1, 0, -1], "transition_levels": [{"charges": "+3/+2", "above_valence_band_eV": 0.42, "below_conduction_band_eV": 3.33}, {"charges": "+2/+1", "above_valence_band_eV": 1.5, "below_conduction_band_eV": 2.25}, {"charges": "+1/0", "above_valence_band_eV": 2.59, "below_conduction_band_eV": 1.16}, {"charges": "0/-1", "above_valence_band_eV": 2.64, "below_conduction_band_eV": 1.11}]}, "structure": {"cell": {"a": 9.849, "b": 5.788, "c": 5.05}, "sites": [["Mg", "8b", 0.1648, 0.1661, 0], ["V", "4a", 0, 0.3361, 0.4943], ["N", "4a", 0, 0.3641, 0.1296], ["N", "8b", 0.1484, 0.1839, 0.5824]], "relaxed_in": "r²SCAN", "starting_structure": "a calculated one from the Materials Project"}, "ground_state": {"method": "r²SCAN", "program": "our DFT code", "energy_above_hull_meV_per_atom": 0, "magnetic_order": "none"}, "notes_on_the_results": {"notes": ["As the Fermi level rises through the gap, the defect's charge goes from +3 to +2, then +1, then 0, then −1. (+3/+2) lies 0.42 eV above the valence-band top and 3.33 eV below the conduction-band bottom. (+2/+1) lies 1.50 eV above the valence-band top and 2.25 eV below the conduction-band bottom. (+1/0) lies 2.59 eV above the valence-band top and 1.16 eV below the conduction-band bottom. (0/−1) lies 2.64 eV above the valence-band top and 1.11 eV below the conduction-band bottom.", "Counting from the valence-band top, the study from r²SCAN's energies, in HSE06's gap of 3.1 eV, has (+3/+2) at 1.16 eV; (+2/+1) at 1.63 eV; (+1/0) at 2.47 eV; (0/−1) at 2.71 eV. That puts (+3/+2) 1.90 eV, (+2/+1) 1.42 eV, (+1/0) 0.58 eV and (0/−1) 0.34 eV below HSE06's conduction-band bottom. Not all of that study's levels are settled.", "At a charge of +3, it has 4 N at 1.82 to 1.89 Å, where Mg had 4 N at 2.07 to 2.12 Å. At a charge of +2, with one unpaired electron and 81% of the atoms' spin on one V, it has 4 N at 1.88 to 1.94 Å, where Mg had 4 N at 2.07 to 2.12 Å. At a charge of +1, with two unpaired electrons and 83% of the atoms' spin on one V, it has 4 N at 1.96 to 2.00 Å, where Mg had 4 N at 2.07 to 2.12 Å. At a charge of 0, with three unpaired electrons and 81% of the atoms' spin on two V, it has 4 N at 1.95 to 2.00 Å, where Mg had 4 N at 2.07 to 2.12 Å. At a charge of −1, with four unpaired electrons and 82% of the atoms' spin on three V, it has 4 N at 1.93 to 1.98 Å, where Mg had 4 N at 2.07 to 2.12 Å.", "At a charge of 0, DD-RSH-CAM leaves a force of 2.8 eV/Å, net of any in the perfect cell, on an atom, so that state might gain up to some tenths of an eV by relaxing.", "In r²SCAN another spin lay about as low at a charge of 0. The hybrid may not have been run with that spin, so such a charge may be more stable than it seems here.", "The charge 0 is stable by only 0.03 eV, which is within this method's error, so it may not be stable at all."], "on_the_method": {"known_error": "This sort of defect wasn't checked systematically, but donors' levels deeper than 0.1 eV were 0.4 eV from measured ones on average, and anion vacancies' 0.2 eV."}}, "run_times": {"this_property": ["Our DFT code, r²SCAN DFPT permittivity and Born charges with their ground state (12 atoms, 96 k-points, further k-points of its own for the field's response): 7 s on 16 vCPUs (AMD EPYC).", "Our DFT code, RPA@r²SCAN dielectric matrix at one q-point with its ground state (12 atoms, 4 k-points, 1,292 empty bands, 150 eV screening cutoff): 36 s on 16 vCPUs (Intel Xeon).", "Our DFT code, DD-RSH-CAM single point (12 atoms, 64 k-points): 23 s on 16 vCPUs (AMD EPYC).", "Our DFT code, DD-RSH-CAM's screened stand-in single point with band energies (12 atoms, 64 k-points, bands at 4 k-points): 48 s on 16 vCPUs (Intel Xeon).", "Our DFT code, r²SCAN single point (12 atoms, 72 k-points): 5 s on 4 vCPUs (Intel Xeon 6975P-C).", "Our DFT code, HSE06 single point with band energies (12 atoms, 64 k-points, bands at 4 k-points): 47 s on 16 vCPUs (Intel Xeon).", "Our DFT code, r²SCAN single point with band energies (12 atoms, 126 k-points, bands at 4 k-points): 15 s on 4 vCPUs (Intel Xeon).", "Our DFT code, r²SCAN DFPT Γ-point phonons, permittivity and Born charges with their ground state (12 atoms, 96 k-points, further k-points of its own for the field's response): 87 s on 4 vCPUs (Intel Xeon Platinum 8175M).", "pydefect, finite-size charge corrections, 29 runs: 2 to 3 s each on 4 vCPUs (AMD EPYC), summing to 64 s.", "Its runs, timed or not, include those on the perfect crystal, and the semilocal search for the defect's structures."]}}